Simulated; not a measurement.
{"formula": "V3CP", "space_group": "Cmcm", "property": "surface energy and work function", "of": {"face": "(1 3 0)", "termination": "P, with V at 0.10 Å beneath it as cut"}, "method": {"name": "r²SCAN on a slab", "program": "dft", "known_error": "In our r²SCAN tests, work functions were 0.2 eV too low on average and up to 0.7 (37 faces of 16 crystals), and five elements' mean surface energies within 21% of measurement; compounds' are untested."}, "notes": ["The surface stress is rough: in our test on one face of a metal, it went from 0.8 to 1.9 N/m with the mesh and the thickness.", "The cut breaks 43.9 V–V (2.73 to 3.24 Å), 12.0 V–P (2.34 to 2.42 Å) and 8.0 V–C (2.07 Å) bonds per nm², for the two new faces together.", "The slab is bare and stoichiometric. A learned potential (PET-OMat) chose its cut and starting positions, from which r²SCAN relaxed it. A reconstruction may have been missed, and no other thickness was tried."], "values": {"surface_energy_J_per_m2": 1.51, "work_function_eV": 4.34, "tensile_surface_stress_averaged_over_directions_N_per_m": 2.7, "outer_atoms_move_out_from_slab_middle_A": {"P": 0.04}}, "structure": {"cell": {"a": 3.108, "b": 9.623, "c": 7.479}, "sites": [["V", "4c", 0, 0.0641, 0.25], ["V", "8f", 0, 0.3648, 0.0551], ["C", "4a", 0, 0, 0], ["P", "4c", 0, 0.746, 0.25]], "relaxed_in": "r²SCAN", "starting_structure": "a calculated one from the Materials Project", "slab": {"atoms": 50, "thickness_A": 11.2, "surface_cell": {"a": 6.7, "b": 7.48, "gamma": 90.0}}}, "ground_state": {"method": "r²SCAN", "program": "dft", "energy_above_hull_meV_per_atom": 11, "magnetic_order": "none"}, "run_times": {"this_property": ["The learned potential PET-OMat, first guess at the structure, which DFT may not use (10 atoms): 9 s on 4 vCPUs (AMD EPYC).", "The learned potential PET-OMat, screening and relaxations of candidate slabs, 3 runs (at most 112 atoms): from 27 s (1 face) to 6.0 min (13 faces) on 16 vCPUs, summing to 7.2 min.", "r²SCAN relaxation in a fixed cell, 3 runs (cell with vacuum): from 32 s (50 atoms, 30 k-points, 6 steps) to 54 s (70 atoms, 20 k-points, 6 steps) on 16 vCPUs, summing to 2.3 min.", "r²SCAN single point, 2 runs: 97 s (10 atoms, 2,160 k-points) and 5.0 min (50 atoms, 72 k-points, cell with vacuum) on 4 vCPUs (Intel Xeon).", "r²SCAN single point, 4 runs: from 19 s (10 atoms, 1,782 k-points) to 80 s (70 atoms, 48 k-points, cell with vacuum) on 16 vCPUs (Intel Xeon), summing to 3.6 min.", "Together these used 4.0 vCPU-hours.", "These runs were for 3 cuts of its faces together."]}}